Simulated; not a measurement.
{"series": "HCHO* → CH2* + O* on Ir(111)", "what_changes": "the layer that covers the face", "about": "These values are gathered from the members' own records, and the series may have further members that aren't given here. A pair of members is compared in the methods that have both. The methods disagree on it if two put it in opposite orders, each by more than any stated margin, and it's otherwise too close to tell if one is within that margin. Signs are counted likewise. A percentage is null where the mean size is within the margin. Agreement between methods doesn't show that they're right.", "quantities": [{"quantity": "the top above the free molecule, in eV", "methods_and_checks": ["Plane-wave PAW DFT. rev-vdW-DF2 made the structures and vibrations, from starts that learned potentials proposed, and r²SCAN+rVV10, optB88-vdW and RPBE are single points on those structures. optB88-vdW is close kin to rev-vdW-DF2, so their agreement shows little. RPBE has no dispersion, so it binds large fragments too weakly, to the slab and to each other. A star marks what is adsorbed. Energies are electronic, with no zero-point energy unless they say so. PET-MAD ran with D3 dispersion. A covered cell keeps its whole layer, and no barrier to getting through that is counted. Against 15 barriers of small molecules on Ru, Rh, Ir and NiAl, derived from measurements (three are those of functionals that match molecular beams, one of them RPBE), the mean absolute error was 0.41 eV (46% of the mean size) in rev-vdW-DF2, 0.50 (55%) in r²SCAN+rVV10, 0.35 (39%) in optB88-vdW and 0.16 (18%) in RPBE. On average rev-vdW-DF2 put the 7 from the gas 0.56 eV (77%) too low, the 5 splittings on the surface 0.29 eV (31%) too low and the 3 recombinations 0.28 eV (22%) too high. In rev-vdW-DF2, 29 differences between them of over 0.2 eV (0.87 on average) were 58% off, and 86% had the right sign. So rev-vdW-DF2 missed our pass mark (0.2 eV and 25%, with differences under 50% off and 85% right in sign). RPBE met it. Trends between faces are barely tested. No measured case had a halogen, a precursor or a large ligand, or was on Mo or a silicide. That check is of clean faces. Among spectators only two values were checked, water's binding among O on Ru and CO's barrier to burning among O on Rh (with 0.44 of a layer, against the measured 0.5), and the mean absolute error was 0.18 eV (20% of the mean size) in rev-vdW-DF2, 0.33 (37%) in r²SCAN+rVV10, 0.18 (21%) in optB88-vdW and 0.27 (30%) in RPBE. These are too few for a pass."], "members": [{"member": "none", "rev-vdW-DF2": -0.09, "r²SCAN+rVV10": -0.3, "optB88-vdW": -0.08, "RPBE": 0.71}, {"member": "(Cp)*, 3 in the cell, or 1.9 a nm² (Cp is cyclopentadienyl, C5H5)", "note": "Its own record lists doubts. ", "rev-vdW-DF2": 0.0, "r²SCAN+rVV10": -0.19, "optB88-vdW": -0.02, "RPBE": 0.87}, {"member": "(EtCp)*, 3 in the cell, or 1.9 a nm² (EtCp is ethylcyclopentadienyl, C7H9)", "note": "Its own record lists doubts.", "rev-vdW-DF2": -0.03, "r²SCAN+rVV10": -0.25, "optB88-vdW": -0.04, "RPBE": 1.17}, {"member": "(MeCp)*, 3 in the cell, or 1.9 a nm² (MeCp is methylcyclopentadienyl, C6H7)", "note": "Its own record lists doubts.", "rev-vdW-DF2": -0.01, "r²SCAN+rVV10": -0.2, "optB88-vdW": -0.01, "RPBE": 0.97}, {"member": "hfac*, 3 in the cell, or 1.9 a nm² (hfac is hexafluoroacetylacetonate, C5HO2F6)", "note": "Its own record lists doubts.", "rev-vdW-DF2": 0.17, "r²SCAN+rVV10": -0.1, "optB88-vdW": 0.16, "RPBE": 1.37}, {"member": "Me-amd*, 4 in the cell, or 2.5 a nm² (Me-amd is N,N'-dimethylacetamidinate, C4H9N2)", "note": "Its own record lists doubts.", "rev-vdW-DF2": -0.02, "r²SCAN+rVV10": -0.19, "optB88-vdW": -0.04, "RPBE": 0.83}, {"member": "CH2CHCH2*, 3 in the cell, or 2.9 a nm²", "note": "Its own record lists doubts.", "rev-vdW-DF2": -0.01, "r²SCAN+rVV10": -0.22, "optB88-vdW": 0.03, "RPBE": 1.17}, {"member": "PF3*, 3 in the cell, or 2.9 a nm²", "note": "Its own record lists doubts.", "rev-vdW-DF2": -0.04, "r²SCAN+rVV10": -0.23, "optB88-vdW": -0.07, "RPBE": 0.85}, {"member": "acac*, 5 in the cell, or 3.1 a nm² (acac is acetylacetonate, C5H7O2)", "note": "Its own record lists doubts. ", "r²SCAN+rVV10": 0.41, "optB88-vdW": 0.79, "RPBE": 2.13}, {"member": "CO*, 8 in the cell, or 7.8 a nm²", "note": "Its own record lists doubts. ", "rev-vdW-DF2": 0.41, "r²SCAN+rVV10": 0.19, "optB88-vdW": 0.43, "RPBE": 1.61}, {"member": "Cl*, 8 in the cell, or 7.8 a nm²", "note": "Its own record lists doubts.", "rev-vdW-DF2": 1.77, "r²SCAN+rVV10": 1.82, "optB88-vdW": 1.82, "RPBE": 3.08}, {"member": "F*, 14 in the cell, or 13.6 a nm²", "note": "Its own record lists doubts.", "rev-vdW-DF2": -0.19, "r²SCAN+rVV10": -0.38, "optB88-vdW": -0.19, "RPBE": 0.98}]}]}